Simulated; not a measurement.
{"formula": "CsAlPo2", "space_group": "C2/c", "property": "refractive index and optical absorption", "method": {"name": "r²SCAN with spin–orbit coupling, by independent particles, with the shift that would give HSE06's gap without the coupling, and without excitons, local fields or phonons", "program": "dft", "known_error": "In our tests it missed 15 measured gaps of compounds of Tl, Pb or Bi by 0.4 eV on average, mostly too low, and eight refractive indices were 4% too high."}, "notes": ["Each transition is smeared by 0.1 eV, which limits how well an onset is placed.", "The remaining notes are on the crystal's structure and ground state.", "Nearly all the compounds of Po from which the hull is built are copies of like elements' compounds, so a missing competing phase is likelier than usual.", "Without spin–orbit coupling, the gap in r²SCAN+rVV10 of a compound of Pb, Bi or Po can be far wider than the real one, as it is in PbTe and Bi₂Te₃.", "With spin–orbit coupling a gap in r²SCAN+rVV10 is usually too narrow, so it needn't be nearer the real one than the gap without."], "caution": "Some of these results are doubtful; see the notes after them.", "values": {"refractive_index_at_long_wavelengths": 2.52, "electronic_permittivity": 6.34, "refractive_index_at_589_nm": 3.03, "refractive_index_at_589_nm_by_polarisation": {"at 36° from a": 2.85, "along b": 3.07, "at 11° from c": 3.16}, "birefringence_at_long_wavelengths": 0.21, "birefringence_at_589_nm": 0.319, "abbe_number": null, "onset_of_direct_absorption_at_1_per_μm_eV": 2.07, "onset_above_band_gap_eV": 0.13, "onset_of_direct_absorption_at_10_per_μm_eV": 2.38, "direct_absorption_at_589_nm_per_μm": 1.5, "efficiency_of_an_ideal_solar_cell_0.5_μm_thick_by_direct_absorption_percent": 20.7}, "structure": {"cell": {"a": 8.193, "b": 13.46, "c": 6.733, "beta": 115}, "sites": [["Cs", "4e", 0, 0.1308, 0.25], ["Al", "4e", 0, 0.5021, 0.25], ["Po", "8f", 0.1944, 0.3823, 0.1042]], "relaxed_in": "r²SCAN+rVV10", "starting_structure": "a guess, made by putting other elements into another crystal's structure, with its cell estimated from like compounds, by learned potentials and a fit to DFT's volumes"}, "ground_state": {"method": "r²SCAN+rVV10", "program": "dft", "energy_above_hull_meV_per_atom": 0, "magnetic_order": "none"}, "notes_on_the_results": {"notes": ["Every transition is moved up by 0.19 eV, which without the coupling would make the least direct gap 2.39 eV, as in HSE06. The coupling narrows r²SCAN's least direct gap by 0.43 eV, to 1.77 eV, which the shift makes 1.96 eV. It narrows r²SCAN's band gap by 0.34 eV, and the same change turns the 2.28 eV in HSE06 into 1.94 eV.", "The absorption at 589 nm is rough: near that height above the edge, a sum on this k-mesh without the coupling is up to 60% off the converged absorption. The absorption that is given below without the coupling is the converged one.", "Some polarisation reaches 1 per μm at 2.01 eV, and at 2.14 eV all of them do, a spread of 0.13 eV. The first polarisation lies at 3° from a and the last nearly perpendicular to the ab plane, 85° apart.", "Up to 9 eV, the mean ε₂, smoothed by 0.1 eV, has a peak of 9.5 at 4.7 eV.", "Light of 589 nm lies above the direct gap, so the index there is the real part of a complex one, which we haven't tested and which can change fast with the wavelength. The mean index rises by 0.1585 from 656 to 486 nm, for an Abbe number of 12.8, which doesn't count, since the crystal absorbs at or near those wavelengths.", "Sunlight (AM1.5G) offers 16.0 mA/cm² above the band gap of 1.94 eV, of which a film 500 nm thick on a mirror, with no reflection at its front, absorbs 13.7. With only the radiative loss of a perfect absorber with that gap, a film's efficiency would be 20.7%.", "Without the coupling, by the same functional and shift, absorption would reach 1 per μm at 2.51 eV, which is 0.23 eV above its band gap of 2.28 eV; the spread between polarisations would be 0.10 eV; the index at 589 nm would be 2.73; a film's efficiency would be 11.5%."]}, "run_times": {"this_property": ["r²SCAN single point, 2 runs (8 atoms): 24 s (36 k-points) and 36 s (120 k-points) on 4 vCPUs (Intel Xeon).", "r²SCAN single point with band energies (8 atoms, 36 k-points, bands at 80 k-points): 19 s on 16 vCPUs (Intel Xeon).", "r²SCAN single point with band energies, 3 runs (8 atoms, 36 k-points): from 24 s (bands at 10 k-points) to 41 s (bands at 69 k-points) on 4 vCPUs (Intel Xeon), summing to 1.7 min.", "HSE06 single point with band energies (8 atoms, 36 k-points, bands at 12 k-points): 27 s on 16 vCPUs (AMD EPYC).", "r²SCAN+SOC single point with band energies (8 atoms, 36 k-points, with a search for the band edges over many further k-points): 9.2 min on 16 vCPUs (Intel Xeon).", "r²SCAN+SOC single point with independent-particle optics (8 atoms, 36 k-points, 972-point k-mesh for the optics, 112 empty bands): 44 min on 16 vCPUs (AMD EPYC).", "r²SCAN single point with independent-particle optics (8 atoms, 36 k-points, 972-point k-mesh for the optics, 56 empty bands): 99 s on 16 vCPUs (AMD EPYC).", "r²SCAN single point with independent-particle optics (8 atoms, 63 k-points, 56 empty bands, k·p interpolation between the k-points): 11 min on 4 vCPUs (Intel Xeon).", "Together these used 16 vCPU-hours."]}}